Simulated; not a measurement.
{"formula": "Rh2IrAl", "space_group": "I4/mmm", "property": "electric field gradients and quadrupole couplings", "method": {"name": "r²SCAN", "program": "dft", "known_error": "These runs use's own PAW data, which differ from the ground state's."}, "notes": ["The gradients are for atoms at rest. Vzz is the tensor's principal value of largest size. A coupling is the size of eQVzz/h, for the isotope's tabulated quadrupole moment Q (Stone, IAEA, INDC(NDS)-0833, 2021).", "Spin–orbit coupling is left out, which can move the gradients at and beside Ir. In our tests it moved some heavy elements' by next to nothing, and Bi's in Bi₂Se₃ by over half."], "caution": "Some of these results are doubtful; see the notes after them.", "values": {"sites": {"Rh": {"Vzz_1e21_V_per_m2": 3.12, "asymmetry": 0.0}, "Ir": {"Vzz_1e21_V_per_m2": -2.16, "asymmetry": 0.0, "Vzz_axis": "along c", "isotope": "191Ir", "quadrupole_coupling_size_MHz": 42.6, "highest_NQR_line_MHz": 21.3}, "Al": {"Vzz_1e21_V_per_m2": 0.16, "asymmetry": 0.0, "isotope": "27Al", "quadrupole_coupling_size_MHz": 0.575, "highest_NQR_line_MHz": 0.173}}}, "structure": {"cell": {"a": 3.82, "c": 7.543}, "sites": [["Rh", "4d", 0, 0.5, 0.25], ["Ir", "2a", 0, 0, 0], ["Al", "2b", 0, 0, 0.5]], "relaxed_in": "r²SCAN", "starting_structure": "a calculated one from the Alexandria database"}, "ground_state": {"method": "r²SCAN", "program": "dft", "energy_above_hull_meV_per_atom": 90, "magnetic_order": "none"}, "notes_on_the_results": {"notes": ["By Löwdin's projections in the DFT code, Ir's d orbitals hold 7.90 electrons, and dxy + dx²−y² − (dxz + dyz)/2 − dz² is +0.04, with z along the axis of Vzz. These counts move charge from anions to cations, so they compare only between sites with like neighbours, and to about 0.03 electron. A positive imbalance makes Vzz more positive, but uneven p orbitals, which aren't counted, often outweigh it.", "The gradient at Ir is less sure than the known error says.", "At Rh and Al, a coarser mesh of k-points may change the gradient by up to a quarter, or by 0.04 × 10²¹ V/m² where it is small."]}, "run_times": {"this_property": ["r²SCAN single point with electric field gradients (4 atoms, 18,000 k-points): 95 s on 4 vCPUs (Intel Xeon).", "r²SCAN single point with electric field gradients on a coarser k-mesh as a check (4 atoms, 6,615 k-points): 23 s on 4 vCPUs (Intel Xeon).", "r²SCAN single point (4 atoms, 3,888 k-points): 25 s on 4 vCPUs (Intel Xeon).", "Together these used 9.5 vCPU-minutes."]}}